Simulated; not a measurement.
{"formula": "Mg2SnSiP4", "space_group": "I-4", "property": "refractive index and optical absorption", "method": {"name": "r²SCAN by independent particles, moved to HSE06's gap, without excitons, local fields, phonons or spin–orbit coupling", "program": "dft", "known_error": "In our tests on 54 crystals with direct gaps over 1.2 eV, it missed the refractive index measured below the gap by 3% on average, while Abbe numbers were about a quarter too high, and absorption near the edge was often only half the measured."}, "notes": ["The onsets share the error of HSE06's gap. In our tests on 150 semiconductors to which it gave 1 to 4 eV, HSE06 missed the measured gap by 0.3 eV on average, and was up to about 1 eV too narrow in ionic ones.", "The remaining notes are on the crystal's structure and ground state.", "The gap in r²SCAN is typically 20 to 30% too narrow, by our tests."], "structure": {"cell": {"a": 5.801, "c": 10.884}, "sites": [["Mg", "2a", 0, 0, 0], ["Mg", "2c", 0, 0.5, 0.25], ["Sn", "2b", 0, 0, 0.5], ["Si", "2d", 0, 0.5, 0.75], ["P", "8g", 0.2286, 0.2731, 0.866]], "relaxed_in": "r²SCAN", "starting_structure": "a calculated one from the Open Quantum Materials Database"}, "values": {"refractive_index_at_long_wavelengths": 2.81, "electronic_permittivity": 7.9, "refractive_index_at_589_nm": 3.12, "refractive_index_at_589_nm_by_polarisation": {"across c": 3.09, "along c": 3.17}, "birefringence_at_long_wavelengths": 0.042, "birefringence_at_589_nm": 0.077, "abbe_number": null, "onset_of_direct_absorption_at_1_per_μm_eV": 2.82, "onset_above_band_gap_eV": 0.48, "onset_of_direct_absorption_at_10_per_μm_eV": 3.02, "direct_absorption_at_589_nm_per_μm": 0, "efficiency_of_an_ideal_solar_cell_0.5_μm_thick_by_direct_absorption_percent": 7.2}, "ground_state": {"method": "r²SCAN", "program": "dft", "energy_above_hull_meV_per_atom": 4, "magnetic_order": "none"}, "notes_on_the_results": {"notes": ["Every transition is moved up by 0.37 eV, which makes the least direct gap 2.34 eV, as in HSE06. That is also its band gap.", "The transition across r²SCAN's least direct gap, at Γ, is forbidden or nearly so: its Kane energy 2|p|²/m is under 0.01 eV. The first transition at that point whose mean Kane energy is 1 eV or more lies 0.48 eV higher.", "Direct absorption that is under 1 per μm, but can still matter in a thick piece, begins at the least direct gap of 2.34 eV.", "Some polarisation reaches 1 per μm at 2.80 eV, and at 2.89 eV all of them do, a spread of 0.09 eV. By axis, it is first reached at 2.89 eV across c and 2.80 eV along c.", "Up to 9 eV, the mean ε₂, smoothed, has a peak of 15 at 5.2 eV.", "The mean index rises by 0.3167 from 656 to 486 nm, for an Abbe number of 6.7, which doesn't count, since the crystal absorbs at or near those wavelengths.", "Sunlight (AM1.5G) offers 8.4 mA/cm² above the band gap of 2.34 eV, of which a film 500 nm thick on a mirror, with no reflection at its front, absorbs 3.9. With only the radiative loss of a perfect absorber with that gap, a film's efficiency would be 7.2%."]}, "run_times": {"this_property": ["HSE06 single point with band energies (8 atoms, 4×4×4 k-mesh, bands at 2 k-points): 36 s on 16 vCPUs (AMD EPYC).", "r²SCAN single point with independent-particle optics, 2 runs (8 atoms, 5×5×5 k-mesh): 8 s (1 k-point for the optics, 15 empty bands) and 1.8 min (35 empty bands) on 4 vCPUs (AMD EPYC).", "Together these used 17 vCPU-minutes."]}}